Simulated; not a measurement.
{"formula": "Ag2In2Te3S", "space_group": "C2", "property": "orbital make-up of the electronic states", "method": {"name": "r²SCAN+rVV10, with Löwdin's projections of the states", "program": "our DFT code", "known_error": "In our tests on 61 crystals, our DFT code and VASP agreed within 0.05 eV on a centre and 1 point on a share nine times in ten, but another choice of orbitals often changes a share by 10 to 60% of itself, and typically moves a centre by 0.1 eV, or by 0.3 for an early metal's d and 0.7 for a metal's p."}, "notes": ["Our DFT code projects the states on free atoms' orbitals, made orthogonal by Löwdin's method, and our own script averages over energy, so counts and shares are approximate.", "A shell's centre is the mean energy of the middle 80% of its filled states, over all its element's atoms, and its marks are the means around their 10% and 90% points. Its count includes its share of the bonds, so a formally empty shell has one too.", "Energies are from the valence-band top, and states are counted down to −12 eV, or −17 for In 5s, In 5p, Te 5s, Te 5p and S 3p. A shell may have gaps between its marks, so its centre is a mean and needn't be a level. Weight in a distant band can pull a mark far out, and the centre too.", "The shares of the highest filled and the lowest empty state are means over any states that are degenerate with them. Those within 0.3 eV can differ, since a flatter band nearby can outweigh that state.", "The rest of the states lies in shells that aren't named, such as most elements' outer s, or in no orbital, as between the atoms. Most metals' empty p shells aren't projected on, so their neighbours' counts and shares take in part of that weight.", "These states are calculated without spin–orbit coupling, which would split In 5p and Te 5p.", "The remaining notes are on the crystal's structure and ground state.", "r²SCAN+rVV10 puts Cu's and Ag's filled d levels too high, so such a compound's gap is typically 0.6 to 1.1 eV too narrow, and can close.", "With spin–orbit coupling a gap in r²SCAN+rVV10 is usually too narrow, so it needn't be nearer the real one than the gap without."], "caution": "Some of these results are doubtful; see the notes after them.", "values": {"filled_shells": {"Ag 4d": {"electrons_per_atom": 9.9, "centre_eV": -3.66, "lower_mark_eV": -4.5, "upper_mark_eV": -1.9}, "In 5s": {"electrons_per_atom": 1.1, "centre_eV": -6.27, "lower_mark_eV": -11.8, "upper_mark_eV": -3.2}, "In 5p": {"electrons_per_atom": 1.7, "centre_eV": null, "lower_mark_eV": null, "upper_mark_eV": -1.5}, "Te 5s": {"electrons_per_atom": 1.7, "centre_eV": -11.14, "lower_mark_eV": -11.7, "upper_mark_eV": -7.6}, "Te 5p": {"electrons_per_atom": 4.5, "centre_eV": -2.52, "lower_mark_eV": -5.0, "upper_mark_eV": -0.6}, "S 3p": {"electrons_per_atom": 4.8, "centre_eV": -3.44, "lower_mark_eV": -5.8, "upper_mark_eV": -1.2}}, "shares_within_0.3_eV_of_the_valence_band_top_percent": {"Te 5p": 65, "Ag 4d": 17, "S 3p": 12, "In 5p": 2, "Te 5s": 1, "the rest": 3}, "shares_within_0.3_eV_of_the_conduction_band_bottom_percent": {"In 5s": 29, "Te 5p": 19, "Te 5s": 13, "S 3p": 4, "In 5p": 2, "Ag 4d": 2, "the rest": 31}, "shares_of_the_highest_filled_state_percent": {"Te 5p": 66, "Ag 4d": 17, "S 3p": 14, "In 5p": 1, "the rest": 3}, "shares_of_the_lowest_empty_state_percent": {"In 5s": 32, "Te 5s": 17, "Te 5p": 12, "In 5p": 2, "S 3p": 1, "Ag 4d": 1, "the rest": 37}}, "structure": {"cell": {"a": 13.755, "b": 6.363, "c": 6.275, "beta": 116.11}, "sites": [["Ag", "4c", 0.1116, 0, 0.8259], ["In", "4c", 0.1214, 0.4683, 0.3818], ["Te", "2a", 0, 0.7342, 0], ["Te", "4c", 0.2482, 0.2222, 0.2358], ["S", "2b", 0, 0.2517, 0.5]], "relaxed_in": "r²SCAN+rVV10", "starting_structure": "a calculated one, made by putting other elements into a structure from the Materials Project or the Crystallography Open Database and relaxing it with the learned potential PET-OMat"}, "ground_state": {"method": "r²SCAN+rVV10", "program": "our DFT code", "energy_above_hull_meV_per_atom": 22, "magnetic_order": "none"}, "notes_on_the_results": {"notes": ["Part of In 5p lies far down, among the s bands, which pull its lower mark down to −11.7 eV, and can pull its centre too, which comes out at −4.86 eV, so neither is given as a value.", "At the conduction-band bottom the band is so light that few k-points lie near it, so the shares within 0.3 eV of it may be off by 10 points."]}, "run_times": {"this_property": ["Our DFT code, r²SCAN+rVV10 single point with density of states (8 atoms, 5×5×5 k-mesh, 10×10×10 k-mesh for the density of states): 36 s on 16 vCPUs (AMD EPYC)."]}}